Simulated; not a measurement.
{"title": "Sn in place of Ga, by its depth in GaAs(110)", "sort": "surface segregation", "process": "epitaxy on GaAs from the vapour, or its doping, pretreatment or contamination", "equation": "Sn (deep) + Ga (shallow) → Sn (shallow) + Ga (deep)", "surface": "GaAs(110): unreconstructed, and the face of cleavage rather than the usual one of growth. It is clean.", "series": [{"series": "surface segregation, as the dopant changes (its sublattice: cation sites; crystal: GaAs; face: (110); cover: none)", "what_changes": "the dopant", "here": "Sn"}, {"series": "surface segregation, as the face changes (dopant: Sn; its sublattice: cation sites; crystal: GaAs; cover: none)", "what_changes": "the face", "here": "(110)"}, {"series": "surface segregation, as the crystal changes (dopant: Sn; its sublattice: cation sites; face: (110); cover: none)", "what_changes": "the crystal", "here": "GaAs"}], "method": {"slab": "The slab has 9 atomic layers, and was built at the bulk's r²SCAN+rVV10 lattice constants. Its lowest layer is held, as is the underside's ending of H. The top's reconstruction and cover were chosen, and weren't tested against others. The dopant was relaxed from the lattice's sites, and from those with four neighbours in the lattice also with one bond stretched. No other form, such as an interstitial, was searched for. For this record DFT relaxed all but the 24 held atoms of the slab's 120 (Ga₅₃SnAs₅₄H₁₂), in a periodic cell of 11.98 by 11.30 Å at 90° (1.35 nm²) that is 30 Å high.", "dft": "Plane-wave PAW DFT in our DFT code, with a cutoff of 510 eV (around which the plane waves fade out), a 2×2 mesh of k-points shifted from Γ by 0.5 and 0.5 of a step, Gaussian smearing of 0.02 eV and a dipole correction. Structures were converged on r²SCAN+rVV10's own forces, to 0.03 eV/Å unless a doubt says otherwise, by our optimiser, in which a learned potential only chooses the next point. Each energy is then a single point with a search for lower electronic states, magnetic ones included. The values in HSE06-D3(BJ), rev-vdW-DF2 and RPBE are such single points on r²SCAN+rVV10's structures, and not those methods' own minima or saddles. RPBE has no dispersion term, so can put a state that dispersion binds, as it does a large adsorbed molecule, far too high. The values on a finer k-mesh are single points on the same structures.", "search": "Each slab was relaxed by DFT from the built lattice, with no search for rebuilt forms, so a lower form may exist.", "warnings": "The optimiser's points go through the program's interface for dynamics, which can warn of a trajectory's energy whenever the search jumps to an unrelated structure. A real change of electronic state at a given structure shows against its single point, and is then listed as a doubt."}, "known_errors": ["This sort of step missed our check against measurements. Against 6 measured segregation enthalpies on Si(001) and Ge(001), r²SCAN+rVV10 was off by 0.29 eV on average (53% of their mean size), and too low in 4. On the same structures the error was 0.30 eV (53%) in HSE06-D3(BJ), 0.26 eV (47%) in rev-vdW-DF2, 0.28 eV (51%) in RPBE. Of 9 differences over 0.3 eV between those cases, r²SCAN+rVV10 had the right sign in 8, and was off by 0.39 eV (72%) on average. The references are all one laboratory's, from growth that may not have reached equilibrium, and no compound was checked.", "On our structures, mostly of non-metals, VASP's single points repeated 133 of r²SCAN+rVV10's barriers to 0.008 eV on average (1% of their mean size), and 159 reaction energies to 0.012 eV (1%). A finer k-mesh moved such values by under 0.01 eV on average (under 1%), and by 0.17 eV at most.", "Segregation energies can depend more on the k-mesh than that average, where the dopant gives a carrier. A dopant can also give its carrier to the surface's own states, and its energy then needn't have levelled off by the deep reference's layer.", "Energies are electronic ones, extrapolated to no smearing, with no zero-point, thermal or entropy terms and no spin–orbit coupling. They hold for this slab and coverage, and the slab's size wasn't varied for this case."], "values": [{"quantity": "segregation energy to the top atomic layer", "definition": "The neutral slab's energy with the Sn atom there, less that with it in the sixth atomic layer, so it's negative where the shallower site is favoured. There is one Sn atom to 135 Å² of the face, so neither state is the dilute bulk's.", "eV": {"r²SCAN+rVV10": -1.17, "HSE06-D3(BJ)": -1.22, "rev-vdW-DF2": -0.99, "RPBE": -1.03, "r²SCAN+rVV10 on a finer k-mesh": -1.08}, "agreement": "The slab's 3 methods with dispersion agree on the sign, and span 0.23 eV, or 20% of r²SCAN+rVV10's value. RPBE, without dispersion, has the same sign as r²SCAN+rVV10."}, {"quantity": "segregation energy to the second atomic layer", "definition": "As for the value before, at this site.", "eV": {"r²SCAN+rVV10": -0.45, "HSE06-D3(BJ)": -0.5, "rev-vdW-DF2": -0.36, "RPBE": -0.39, "r²SCAN+rVV10 on a finer k-mesh": -0.37}, "agreement": "The slab's 3 methods with dispersion agree on the sign, and span 0.14 eV, or 31% of r²SCAN+rVV10's value. RPBE, without dispersion, has the same sign as r²SCAN+rVV10."}, {"quantity": "segregation energy to the third atomic layer", "definition": "As for the value before, at this site.", "eV": {"r²SCAN+rVV10": -0.28, "HSE06-D3(BJ)": -0.34, "rev-vdW-DF2": -0.21, "RPBE": -0.22, "r²SCAN+rVV10 on a finer k-mesh": -0.21}, "agreement": "The slab's 3 methods with dispersion agree on the sign, and span 0.13 eV, or 46% of r²SCAN+rVV10's value. RPBE, without dispersion, has the same sign as r²SCAN+rVV10."}, {"quantity": "segregation energy to the fourth atomic layer", "definition": "As for the value before, at this site.", "eV": {"r²SCAN+rVV10": -0.18, "HSE06-D3(BJ)": -0.23, "rev-vdW-DF2": -0.12, "RPBE": -0.13, "r²SCAN+rVV10 on a finer k-mesh": -0.11}, "agreement": "The slab's 3 methods with dispersion agree on the sign, and span 0.11 eV, or 61% of r²SCAN+rVV10's value. RPBE, without dispersion, has the same sign as r²SCAN+rVV10."}], "notes": ["HSE06-D3(BJ)'s values are less sure, since the program warned of the state “Sn in the second atomic layer”, the state “Sn in the third atomic layer”, the state “Sn in the fourth atomic layer” and the state “Sn in the sixth atomic layer” (gap may close)."], "states": {"about": "All of these are r²SCAN+rVV10's, unless a key names another method. An atom's number is its place in the cell, and a bonded neighbour is any atom within about 1.3 times the sum of the covalent radii, which at a saddle can be a mere contact. Atoms' moments are Hirshfeld's. A slab's gap and edges are those of the whole thin slab at its k-points, surface states and underside included, so they aren't the material's own. Those points omit Γ, so they can overstate even the slab's gap, and serve only to compare states. The dipole is the whole cell's, and is positive where its positive end is on top.", "each": [{"state": "Sn in the top atomic layer", "formula": "Ga₅₃SnAs₅₄H₁₂", "forms_relaxed_by_dft": 1, "bonded_neighbours_Å": {"Sn5": "As17 2.63, As3 2.64, As2 2.64"}, "bader_charges_e": {"Sn5": 0.63}, "moments_muB": {"cell": 1.0, "Sn5": 0.5}, "gap_eV": {"r²SCAN+rVV10": 0.84, "HSE06-D3(BJ)": 1.14}, "band_edges_from_the_vacuum_eV": {"r²SCAN+rVV10": {"highest_filled": -5.19, "lowest_empty": -4.35}, "HSE06-D3(BJ)": {"highest_filled": -5.3, "lowest_empty": -4.17}}, "dipole_e_Å": -0.13, "positions_Å": "As2 3.90 1.08 23.53; As3 8.08 1.08 23.53; Sn5 5.99 2.68 23.34; As17 5.99 4.18 21.17"}, {"state": "Sn in the second atomic layer", "formula": "Ga₅₃SnAs₅₄H₁₂", "forms_relaxed_by_dft": 2, "bonded_neighbours_Å": {"Sn14": "As2 2.61, As26 2.62, As22 2.63, As23 2.63"}, "bader_charges_e": {"Sn14": 0.77}, "moments_muB": {"cell": 1.0, "Ga4": 0.13, "Ga5": 0.13}, "gap_eV": {"r²SCAN+rVV10": 0.27, "HSE06-D3(BJ)": 0.41}, "band_edges_from_the_vacuum_eV": {"r²SCAN+rVV10": {"highest_filled": -4.15, "lowest_empty": -3.88}, "HSE06-D3(BJ)": {"highest_filled": -4.08, "lowest_empty": -3.67}}, "dipole_e_Å": -0.17, "positions_Å": "As2 4.00 1.32 23.68; Sn14 3.99 0.02 21.42; As22 1.90 -1.56 21.26; As23 6.08 -1.56 21.26; As26 3.99 1.40 19.19"}, {"state": "Sn in the third atomic layer", "formula": "Ga₅₃SnAs₅₄H₁₂", "forms_relaxed_by_dft": 2, "bonded_neighbours_Å": {"Sn29": "As27 2.60, As26 2.60, As17 2.60, As41 2.62"}, "bader_charges_e": {"Sn29": 0.81}, "moments_muB": {"cell": 1.0, "Ga5": 0.12}, "gap_eV": {"r²SCAN+rVV10": 0.21, "HSE06-D3(BJ)": 0.34}, "band_edges_from_the_vacuum_eV": {"r²SCAN+rVV10": {"highest_filled": -4.12, "lowest_empty": -3.91}, "HSE06-D3(BJ)": {"highest_filled": -4.05, "lowest_empty": -3.71}}, "dipole_e_Å": -0.3, "positions_Å": "As17 5.99 4.21 21.41; As26 3.88 1.21 19.32; As27 8.10 1.21 19.32; Sn29 5.99 2.72 19.28; As41 5.99 4.23 17.15"}, {"state": "Sn in the fourth atomic layer", "formula": "Ga₅₃SnAs₅₄H₁₂", "forms_relaxed_by_dft": 2, "bonded_neighbours_Å": {"Sn38": "As26 2.59, As46 2.59, As47 2.59, As50 2.61"}, "bader_charges_e": {"Sn38": 0.83}, "moments_muB": {"cell": 1.0}, "gap_eV": {"r²SCAN+rVV10": 0.18, "HSE06-D3(BJ)": 0.31}, "band_edges_from_the_vacuum_eV": {"r²SCAN+rVV10": {"highest_filled": -4.1, "lowest_empty": -3.92}, "HSE06-D3(BJ)": {"highest_filled": -4.03, "lowest_empty": -3.72}}, "dipole_e_Å": -0.43, "positions_Å": "As26 3.99 1.38 19.44; Sn38 3.99 -0.08 17.30; As46 1.88 -1.59 17.27; As47 6.10 -1.59 17.27; As50 3.99 1.40 15.16"}, {"state": "Sn in the sixth atomic layer", "formula": "Ga₅₃SnAs₅₄H₁₂", "forms_relaxed_by_dft": 2, "bonded_neighbours_Å": {"Sn62": "As70 2.61, As71 2.61, As50 2.61, As74 2.62"}, "bader_charges_e": {"Sn62": 0.81}, "moments_muB": {"cell": 1.0}, "gap_eV": {"r²SCAN+rVV10": 0.09, "HSE06-D3(BJ)": 0.13}, "band_edges_from_the_vacuum_eV": {"HSE06-D3(BJ)": {"highest_filled": -3.95, "lowest_empty": -3.82}}, "dipole_e_Å": -0.56, "positions_Å": "As50 3.99 1.41 15.43; Sn62 3.99 -0.08 13.29; As70 1.87 -1.60 13.30; As71 6.11 -1.60 13.30; As74 3.99 1.42 11.14"}]}, "run_times": ["r²SCAN+rVV10 relaxation in our DFT code, with the learned potential PET-MAD choosing the steps, 9 runs (120 atoms): 366 to 2,705 s each on 32 vCPUs (AMD EPYC, Intel Xeon).", "r²SCAN+rVV10 single point in our DFT code, with a search for lower electronic states, 9 runs (120 atoms): 186 to 807 s each on 32 vCPUs (AMD EPYC, Intel Xeon).", "rev-vdW-DF2 single point in our DFT code, with a search for lower electronic states, 5 runs (120 atoms): 172 to 525 s each on 32 vCPUs (AMD EPYC, Intel Xeon).", "RPBE single point in our DFT code, with a search for lower electronic states, 5 runs (120 atoms): 149 to 378 s each on 32 vCPUs (AMD EPYC, Intel Xeon).", "HSE06-D3(BJ) single point in our DFT code, with a search for lower electronic states, 5 runs (120 atoms): 711 to 1,421 s each on 60 vCPUs (AMD EPYC, Intel Xeon).", "r²SCAN+rVV10 single point in our DFT code, with a search for lower electronic states, 5 runs (120 atoms): 558 to 1,217 s each on 60 vCPUs (AMD EPYC, Intel Xeon)."]}